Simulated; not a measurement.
{"formula": "CuAg2Au8", "space_group": "C2/m", "property": "plasma frequency and Fermi velocity", "method": {"name": "r²SCAN", "program": "The DFT code and BoltzTraP2 26.3.1", "known_error": "In our tests on 28 metals, its plasma frequencies missed the measured ones by 13% in the median and were mostly too high, most of all in the magnets Fe and FeSn, at 1.7 and 2.6 times the measured."}, "notes": ["BoltzTraP2 interpolated the bands from 2570 irreducible k-points. The sums over the Fermi surface are at 300 K, without spin–orbit coupling. The plasma frequency is Drude's, unscreened. All electrons are taken to have one mean free path λ, which isn't calculated. Correlations that make electrons heavier are left out."], "values": {"plasma_frequency_eV": 7.63, "rms_fermi_velocity_1e5_m_per_s": 12.0, "resistivity_times_mean_free_path_1e-16_ohm_m2": 10.4, "lowest_plasma_frequency_eV": 7.42, "highest_plasma_frequency_eV": 7.8, "resistivity_times_mean_free_path_along_best_axis_1e-16_ohm_m2": 10.1, "resistivity_times_mean_free_path_along_worst_axis_1e-16_ohm_m2": 10.9}, "structure": {"cell": {"a": 14.721, "b": 4.079, "c": 6.451, "beta": 105.26}, "sites": [["Cu", "2a", 0, 0, 0], ["Ag", "4i", 0.2746, 0, 0.3653], ["Au", "4i", 0.0896, 0, 0.4423], ["Au", "4i", 0.179, 0, 0.9092], ["Au", "4i", 0.3661, 0, 0.8242], ["Au", "4i", 0.4557, 0, 0.2677]], "relaxed_in": "r²SCAN", "starting_structure": "a calculated one from the Alexandria database"}, "ground_state": {"method": "r²SCAN", "program": "dft", "energy_above_hull_meV_per_atom": 18, "magnetic_order": "none"}, "notes_on_the_results": {"notes": ["The plasma frequency is 7.80 eV along b, 7.68 normal to the ab plane and 7.42 along a, with a root mean square of 7.63. On their own k-mesh, these sums have 0.26 states per eV and atom at the Fermi level.", "The resistivity times λ is 10.1 × 10⁻¹⁶ Ω m² along b, 10.2 at 2° from the normal to the ab plane and 10.9 at 2° from a, with a harmonic mean of 10.4."]}, "run_times": {"this_property": ["r²SCAN single point with band energies, 11 runs (11 atoms, 240 k-points): from 15 s (bands at 121 k-points) to 37 s (bands at 642 k-points) on 16 vCPUs, summing to 4.5 min.", "BoltzTraP2, band interpolation and Boltzmann transport, 4 runs (11 atoms, 5 bands): from 10 s (121 irreducible k-points) to 35 s (2,570 irreducible k-points) on 4 vCPUs (Intel Xeon), summing to 71 s.", "Together these used 76 vCPU-minutes."]}}